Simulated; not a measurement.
{"formula": "Ag2CdSiTe2Se2", "space_group": "C2", "property": "point defect", "of": {"defect": "P on Si's site"}, "method": {"name": "r²SCAN+rVV10 supercell at one k-point, searched from several starting structures in PBEsol, corrected for its size, and set against HSE06's band edges", "program": "VASP 6.6.1, with our DFT code for the band edges and the permittivity, and pydefect 0.10.1 for the correction"}, "notes": ["Charges from +1 to −1 were calculated, in a supercell of 48 atoms whose images lie 11.4 Å apart. There, at one mean-value k-point, away from Γ, VASP relaxed twelve defect structures with PBEsol, and then, with r²SCAN+rVV10, the best at each charge that the defect held. A relaxation stops, often at its first step in the second functional, once it is predicted to gain under 4 meV more in the first or 8 meV in the second, and that gain is counted. One that runs out of steps may have up to 50 meV left. The size correction (after Kumagai and Oba) uses a static permittivity of 10.2 to 11.5 by axis.", "Only the nearest neighbours are listed, so longer bonds may be left out.", "The remaining notes are on the crystal's structure and ground state.", "r²SCAN+rVV10 puts Cu's and Ag's filled d levels too high, so such a compound's gap is typically 0.6 to 1.1 eV too narrow, and can close.", "With spin–orbit coupling a gap in r²SCAN+rVV10 is usually too narrow, so it needn't be nearer the real one than the gap without."], "caution": "Some of these results are doubtful; see the notes after them.", "structure": {"cell": {"a": 13.541, "b": 6.044, "c": 6.004, "beta": 114.75}, "sites": [["Ag", "4c", 0.2487, 0, 0.2842], ["Cd", "2a", 0, 0.533, 0], ["Si", "2b", 0, 0.051, 0.5], ["Te", "4c", 0.1277, 0.8039, 0.8387], ["Se", "4c", 0.1102, 0.253, 0.3738]], "relaxed_in": "r²SCAN+rVV10", "starting_structure": "a calculated one from the Open Quantum Materials Database"}, "values": {"host_band_gap_eV": 1.33, "stable_charges": [1, -1], "further_charges_may_be_stable": true, "transition_levels": [{"charges": "+1/-1", "above_valence_band_eV": 0.88, "below_conduction_band_eV": 0.45}], "formation_energy_with_fermi_level_at_valence_band_top_eV": {"+1": 0.4, "0": 1.28, "-1": 2.15}, "formation_energy_with_fermi_level_in_mid_gap_eV": 1.06, "growth_for_these_energies": {"favours_the_defect": "most", "chemical_potentials_from_elements_at_0_K_eV": {"P": -0.02, "Si": -0.58}, "in_equilibrium_with": ["the phases into which the crystal would decompose, in its place", "elemental Te", "solid Ag₂Te from the Materials Project", "solid CdTe from the Materials Project", "solid SiSe₂ (structure by analogy)", "solid Ag₃P₁₁ from the Materials Project", "solid Cd₄SiSe₆ from the Materials Project"]}, "capture_of_a_carrier": {"charge_before": -1, "captures": "hole", "zero_phonon_line_eV": 0.87, "relaxation_energy_eV": 0.36, "mean_phonon_energy_meV": null, "huang_rhys_factor": null, "classical_barrier_to_nonradiative_capture_eV": null, "emission_peak_if_radiative_eV": 0.51, "emission_width_at_300_K_eV": 0.32}}, "ground_state": {"method": "r²SCAN+rVV10", "program": "our DFT code", "energy_above_hull_meV_per_atom": 60, "magnetic_order": "none"}, "notes_on_the_results": {"notes": ["Aligned by the mean electrostatic potential, HSE06's valence-band top lies 0.34 eV below r²SCAN+rVV10's, and its conduction-band bottom 0.20 eV above r²SCAN+rVV10's, whose gap is 0.79 eV with the supercell's settings. These values leave out spin–orbit coupling, which narrows the ground state's gap by 0.11 eV. Unless it is said below, a deep level stays put while those edges move, so its depth changes by that edge's shift.", "The level (+1/−1) takes more than one electron at once, but there the charge 0 lies 0.00 eV higher, so near that a negative U isn't shown.", "At a charge of +1, it has 2 Se at 2.26 Å and 2 Te at 2.52 Å, where Si had 2 Se at 2.29 Å and 2 Te at 2.53 Å. At a charge of −1, it has 2 Se at 2.32 Å and 1 Te at 2.56 Å, where Si had 2 Se at 2.29 Å and 2 Te at 2.53 Å (of which 1 Te is now 3.88 Å away), and lies 1.6 Å off the site.", "These energies put the crystal 60 meV per atom above its competing phases of other formulas, so it is taken as level with them, which narrows the chemical potentials' range or fixes them.", "At a charge of −1 the defect can capture a hole from the valence-band top, which frees 0.87 eV. The atoms then rearrange, by 12.6 amu^½ Å in mass-weighted distance, and give 0.36 eV to phonons, so the emission peaks at 0.51 eV. Of that relaxation, 0.04 eV is the correction for the cell's size, mostly for the ions' polarisation beyond it. The motion and its forces are only those within the cell. An atom moves by 1.5 Å or more, so that distance is too long if a like site lies nearer. By the forces that set off that motion, the phonons' mean energy is 8 meV, and so the Huang–Rhys factor is 47. That makes the band 0.12 eV wide at half its height in the cold, and 0.32 eV at 300 K. The two states' parabolas cross 0.18 eV up, which is the classical barrier to capture without light. Any error in HSE06's gap passes into these energies. This capture is at the level (0/−1), 0.87 eV above the valence-band top and 0.46 eV below the conduction-band bottom. That isn't among the levels above, since the state at a charge of 0 misses being stable by 0.00 eV where it comes nearest. In that state, with one unpaired electron and 73% of the atoms' spin on one P, two Te and two Se, it has 2 Se at 2.36 Å and 2 Te at 2.60 Å, where Si had 2 Se at 2.29 Å and 2 Te at 2.53 Å. One pair of parabolas doesn't describe so long a move, so the phonons' energy, the Huang–Rhys factor and the barrier can't be trusted. In our tests in GaN, this method's emission peaks were 0.15 to 0.9 eV too low.", "These further numbers aren't settled. At a charge of 0 the search for a trapped electron found one that is bound by 0.48 eV, but only 18% of it lies on its leading atom. The distortion that traps the electron costs 0.24 eV, so that its light would peak at 0.60 eV.", "No growth is in equilibrium with so unstable a crystal. Its own atoms' chemical potentials are on average 0.06 eV higher than those that are used, and one element's may be many times that, which would shift the formation energies, but not the levels."], "on_the_method": {"known_error": "Twenty donors' levels were 0.15 eV from measured ones on average, but the seven deeper than 0.1 eV were 0.4 off and the worst 1.4; formation energies were 0.5 eV off for Schottky and Frenkel pairs, nearly all in halides, and a like calculation of neutral oxygen vacancies was 0.8 eV off."}}, "run_times": {"this_property": ["Our DFT code, r²SCAN single point, 2 runs (8 atoms): 10 s (48 k-points) and 22 s (200 k-points) on 4 vCPUs.", "Our DFT code, r²SCAN single point with band energies, 3 runs (8 atoms, 96 k-points): from 16 s (bands at 17 k-points) to 44 s (bands at 180 k-points) on 4 vCPUs, summing to 96 s.", "Our DFT code, HSE06 single point with band energies (8 atoms, 75 k-points, bands at 2 k-points): 2.4 min on 16 vCPUs (AMD EPYC).", "Our DFT code, HSE06 single point (8 atoms, 75 k-points): 1.8 min on 16 vCPUs (AMD EPYC).", "Our DFT code, r²SCAN single point with band energies (8 atoms, 100 k-points, bands at 4 k-points): 16 s on 4 vCPUs (AMD EPYC).", "Our DFT code, r²SCAN DFPT Γ-point phonons, permittivity and Born charges with their ground state (8 atoms, 96 k-points, 648-point k-mesh for the density and further k-points of its own for the field's response): 3.2 min on 16 vCPUs (AMD EPYC).", "pydefect, finite-size charge corrections, 15 runs: 2 to 3 s each on 4 vCPUs, summing to 34 s.", "Its runs, timed or not, include those on the perfect crystal, and any on an element, but not those behind its hull of competing phases."]}}